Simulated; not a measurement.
{"formula": "SrCa(CO3)2", "space_group": "Pmc2_1", "property": "point defect", "of": {"defect": "interstitial O"}, "method": {"name": "HSE06 supercell at one k-point, with the atoms held where r²SCAN left them after a search in PBEsol, and corrected for its size", "program": "VASP 6.6.1, with our DFT code for the band gap and the permittivities, and pydefect 0.10.1 for the correction", "known_error": "This sort of defect wasn't checked systematically, but donors' levels deeper than 0.1 eV were 0.3 eV from measured ones on average, and anion vacancies' 0.5 eV."}, "notes": ["Charges from +2 to −2 were calculated, in a supercell of 80 atoms whose images lie 10.5 Å apart. There, at one mean-value k-point, away from Γ, VASP relaxed 16 defect structures with PBEsol, and then, with r²SCAN, the best at each charge that the defect held. A relaxation stops, often at its first step in the second functional, once it is predicted to gain under 4 meV more in the first or 8 meV in the second, and that gain is counted. One that runs out of steps may have up to 50 meV left. The size correction (after Kumagai and Oba) uses a static permittivity of 6.3 to 9.4 by axis.", "Each charge's spin was chosen at a k-point that splits degenerate levels, and in PBEsol unless another came close there, so a higher one may be the true one. Only its likeliest places were calculated, so a lower one may have been missed. Only the nearest neighbours are listed, so longer bonds may be left out.", "The remaining notes are on the crystal's structure and ground state.", "The gap in r²SCAN is typically 20 to 30% too narrow, by our tests."], "caution": "Some of these results are doubtful; see the notes after them.", "structure": {"cell": {"a": 5.246, "b": 6.393, "c": 7.343}, "sites": [["Sr", "2a", 0, 0.1115, 0], ["Ca", "2b", 0.5, 0.4823, 0.2947], ["C", "2a", 0, 0.4139, 0.5835], ["C", "2b", 0.5, 0.0383, 0.3222], ["O", "2a", 0, 0.2436, 0.6702], ["O", "2b", 0.5, 0.1504, 0.881], ["O", "4c", 0.211, 0.4923, 0.041], ["O", "4c", 0.2884, 0.1372, 0.2967]], "relaxed_in": "r²SCAN", "starting_structure": "a calculated one from the Materials Project"}, "values": {"host_band_gap_eV": 6.79, "stable_charges": [1, 0, -2], "further_charges_may_be_stable": true, "transition_levels": [{"charges": "+1/0", "above_valence_band_eV": 0.51, "below_conduction_band_eV": 6.27}, {"charges": "0/-2", "above_valence_band_eV": 2.68, "below_conduction_band_eV": 4.1}]}, "ground_state": {"method": "r²SCAN", "program": "our DFT code", "energy_above_hull_meV_per_atom": 3, "magnetic_order": "none"}, "notes_on_the_results": {"notes": ["VASP then ran HSE06 on five of the defect's structures and on the perfect cell, with the atoms held. Those are the states that were stable in r²SCAN or might become so, and the hybrid hasn't tested any other charge. The valence-band top is the perfect cell's highest level, moved by r²SCAN's step from its k-point to the true top, and the gap of 6.8 eV is HSE06's by our DFT code.", "As the Fermi level rises through the gap, the defect's charge goes from +1 to 0, then −2. (+1/0) lies 0.51 eV above the valence-band top and 6.27 eV below the conduction-band bottom. (0/−2) lies 2.68 eV above the valence-band top and 4.10 eV below the conduction-band bottom. It takes more than one electron at once, but there the charge −1 lies 0.07 eV higher, so near that a negative U isn't shown.", "Counting from the valence-band top, the study from r²SCAN's energies, in the same gap, has (+1/0) at 0.77 eV; (0/−1) at 2.49 eV; (−1/−2) at 2.68 eV.", "At a charge of −2, it has 1 C at 1.39 Å. At a charge of 0, it has 1 O at 1.44 Å, and 2 O atoms have moved 0.7 Å away from it. At a charge of +1, with one unpaired electron and 58% of the atoms' spin on one O, it has 1 O at 1.36 Å.", "At a charge of +1, HSE06 leaves a force of 2.1 eV/Å, net of any in the perfect cell, on an atom, so that state might gain up to some tenths of an eV by relaxing.", "In the study in r²SCAN, the last hole at a charge of +1 is bound hardly more deeply, if at all, than one that traps itself in the perfect crystal, which gains 0.97 eV with its self-interaction avoided. So it may belong or pass to the host, and that charge may not be stable. HSE06 often makes so wide a gap too narrow, by a few tenths of an eV or, in the widest, by over 2 eV, so levels may lie further from one edge or both than is given, and one just inside the true gap may be missed."]}, "run_times": {"this_property": ["Our DFT code, r²SCAN single point (20 atoms, 54 k-points): 20 s on 4 vCPUs (AMD EPYC).", "Our DFT code, HSE06 single point with band energies (20 atoms, 24 k-points, bands at 2 k-points): 55 s on 16 vCPUs (AMD EPYC).", "Our DFT code, r²SCAN single point with band energies (20 atoms, 72 k-points, bands at 4 k-points): 20 s on 4 vCPUs (AMD EPYC).", "Our DFT code, r²SCAN DFPT Γ-point phonons, permittivity and Born charges with their ground state (20 atoms, 54 k-points, further k-points of its own for the field's response): 51 s on 16 vCPUs (AMD EPYC).", "pydefect, finite-size charge corrections, 19 runs: 2 to 3 s each on 4 vCPUs, summing to 44 s.", "Its runs, timed or not, include those on the perfect crystal, and the semilocal search for the defect's structures."]}}